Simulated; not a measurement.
{"formula": "LaFeO2(O2)", "space_group": "P-1", "property": "magnetocrystalline anisotropy and orbital moments", "method": {"name": "r²SCAN with spin–orbit coupling, in the projected form, by second variation", "program": "dft", "known_error": "Our tests hardly cover such a crystal, and so don't give its error. r²SCAN has no unique form for spins that can tilt. On 60 random magnets with small cells, in the DFT code but with older PAW data and coarser k-meshes, the spin–orbit part in its multicollinear form, which we trust less, differed from the projected form's by a median of 21%, and had the other sign for 6. In the projected form, second variation came within 10% of self-consistent runs for 56 of the 58 of those that had both."}, "notes": ["The anisotropy is for 0 K, and includes the dipolar energy. We haven't tested the orbital moments against measurements.", "An element's sites are numbered as they come in the structure.", "The remaining notes are on the crystal's structure and ground state.", "In our tests on oxides, the gap in r²SCAN with a U missed measured ones by 0.5 eV on average, and was about as often too wide as too narrow.", "r²SCAN+U can choose the wrong magnetic order, or give one to a crystal that really has none."], "caution": "Some of these results are doubtful; see the notes after them.", "structure": {"cell": {"a": 3.875, "b": 4.012, "c": 5.809, "alpha": 73.46, "beta": 76.09, "gamma": 65.32}, "sites": [["La", "1a", 0, 0, 0], ["Fe", "1h", 0.5, 0.5, 0.5], ["O", "2i", 0.0115, 0.1627, 0.5276], ["O", "2i", 0.3793, 0.3915, 0.8301]], "relaxed_in": "r²SCAN+U (U = 2.5 eV on Fe)", "starting_structure": "a calculated one from the Alexandria database"}, "values": {"anisotropy_constant_MJ_per_m3": 0.65, "anisotropy_energy_meV_per_magnetic_atom": 0.32, "easy_axis": "[0.34 1 0.10]", "hard_axis": "[1 −0.67 0.06]", "direction_is_clear_of_the_known_error": null, "orbital_moments_μB": {"spins along [0.34 1 0.10]": {"Fe": 0.007, "O2": 0.003}, "spins along [−0.39 −0.37 1]": {"Fe": 0.055, "O2": -0.001}}}, "ground_state": {"method": "r²SCAN+U", "program": "dft", "energy_above_hull_meV_per_atom": 234, "magnetic_order": "antiferromagnetic"}, "notes_on_the_results": {"notes": ["In the calculated order, spins are parallel out to 4.26 Å, and opposed in all of the Fe–Fe pairs at 5.81 Å and in all at 6.05 Å. The real crystal's pattern can be another.", "These values may be far off, even in sign, since it is an insulator whose Fe has 4 of one spin's d orbitals, and 1 of the other's, over 80% full.", "Spin–orbit coupling is added to the collinear state by second variation. In r²SCAN the spin moments within atomic spheres are Fe ±2.40, O2 ±0.07 μB. This calculation leaves out the U, so its moments and gap differ from the ground state's. Without spin–orbit coupling, and on a rough k-mesh, the gap is about 1.4 eV.", "The easiest direction comes out as [0.34 1 0.10]. Spins along [−0.39 −0.37 1] cost 0.316 meV per magnetic atom more, and along [1 −0.67 0.06], the hardest, 1.035. The barrier between the first two is K = 0.65 MJ/m³. In our tests on insulators semilocal functionals have missed by as much as this K, so which direction is easiest is in some doubt.", "In meV per magnetic atom, the energy along [−0.39 −0.37 1] less that along [0.34 1 0.10] is made of +0.277 from spin–orbit coupling in second variation and +0.039 from the dipolar fields between the atoms (without a sample's shape). Half the change in each element's spin–orbit energy is La −0.020, Fe +0.296, O +0.002. That splits what two elements cause together equally between them, and would add up to the first part if second order were exact.", "Orbital moments are means over a site's atoms, projected on orthogonalised (Löwdin) atomic orbitals, in second variation, and positive where parallel to the atom's spin.", "The dipolar part is summed over the spin density of the run without spin–orbit coupling. It leaves out each atom's field on itself, taking an atom to be all the points that lie nearest to it. With touching spheres as the atoms, it would be +0.067 meV per magnetic atom, in place of +0.039.", "In its projected form, r²SCAN sees the spin density only along the direction that is being tested, so a tilt of the spins away from that direction has no exchange field.", "The finest k-mesh has 480 points, with a smearing of 0.05 eV. The directions are compared by their free energies at that smearing. The PAW data and the cutoff, of 594 eV, are the defaults of the DFT code.", "The remaining notes are on the crystal's structure and ground state.", "Started from a learned potential's guess instead, DFT relaxes the crystal into another form, with space group C2/m and 12.84 Å³ per atom, which is 32 meV per atom lower, and which the energy above the hull doesn't count."]}, "run_times": {"this_property": ["r²SCAN single point (12 atoms, 60 k-points, spin-polarised): 32 s on 4 vCPUs (Intel Xeon).", "NumPy and SciPy, dipolar sum over the spin density: 7 s on 4 vCPUs (Intel Xeon).", "r²SCAN single point with force-theorem magnetic anisotropy, continued from the converged state, 2 runs (12 atoms, 60 k-points, spin-polarised): 1.8 min and 6.9 min (480-point k-mesh for the non-self-consistent bands) on 4 vCPUs (Intel Xeon).", "Together these used 37 vCPU-minutes."]}}